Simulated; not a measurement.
{"material": "AlN with Zn on 2.08% of the cation sites and O on 2.08% of the anion sites, stress-free", "series": ["AlN with 1 X on cation sites and 1 O on anion sites, in a cell of 48 formula units, stress-free: the element X changes", "Wurtzites with 1 Zn on cation sites and 1 O on anion sites, in a cell of 48 formula units, stress-free: the host changes", "AlN with n Zn on cation sites and n O on anion sites, in a cell of 48 formula units, stress-free: the number n changes"], "method": "Plane-wave PAW DFT in our DFT code, with static nuclei, in a neutral periodic cell of 48 formula units, Al47ZnN47O. Structures were searched with the learned potential PET-MAD, which also proposed the steps, and relaxed on r²SCAN+rVV10's forces at the k-point (¼, ¼, ¼). Values in r²SCAN, PBEsol and LDA are each relaxed again in that functional, on its own lattice, and HSE06's are single points on the r²SCAN+rVV10 structures. Energies, gaps and charges are taken on four k-points that include Γ, after a search for lower electronic states, which also tries spin in the main method, and in the others if the gap is narrow. A gap is between the last filled and the first empty level there, a defect's included. The smooth cutoff is centred at 570 eV, or 510 eV in HSE06. The cell's size and c/a are free, and it keeps its hexagonal or cubic shape. The cations are in one fixed quasi-random arrangement. Coordinations are Hoppe's effective ones, with their weighted bond lengths. PET-MAD tried each compensating vacancy or guest anion on each site in turn, separately in each stress-free phase. The layered structure is the wurtzite's own cell, relaxed with each column's mean buckling held at zero, so it needn't be a minimum. Rock salt and zinc blende have a quasi-random arrangement of their own. Two cells' levels are lined up by the mean electrostatic potential at their N atoms. There is no vibrational, surface or interface energy.", "known_errors": ["The checks against measurements give mean differences, for r²SCAN+rVV10 unless another method is named. Our marks were set beforehand. A value's is in brackets, and changes between compositions or stresses have to be within 50% of their size, with 80% going the right way.", "The lattice constant a, against AlScN and GaScN films: 0.8% off on 13 values (mark 1%); the changes are 31% off; 9 of 9 go the right way. This met our marks.", "The ratio c/a, against AlScN, AlBN, GaScN and ZnMgO films: 0.9% off on 20 values (mark 1.5%); the changes are 33% off; 12 of 12 go the right way. This met our marks.", "The HSE06 gap, against AlScN, AlBN, AlYN and ZnMgO films: 12% off on 13 values (mark 10%); the changes are 39% off; 7 of 8 go the right way. This missed our marks.", "The dopant's share past which rock salt is lower than wurtzite, against where it first appears in films: 33% off on 4 values (mark 25%). This missed our marks. It's 49% against 35 to 40% in AlScN, 37% against 58% in ZnMgO, and 19% against 30% in AlCrN.", "Other dopants weren't checked, nor the effects of vacancies or strain.", "VASP's r²SCAN+rVV10 differs by 1% on 7 energies (of 339 meV per formula unit on average).", "In undoped crystals, on 33 energies (of 350 meV per formula unit on average), the differences from the RPA are 3% for r²SCAN+rVV10, 5% for r²SCAN, 9% for PBEsol, 6% for LDA and 4% for HSE06.", "A doped cell's stress-free phases are searched twice, the second time harder. So a lower form may remain.", "Another quasi-random arrangement of the dopants changed 36 energies between phases by 5% on average, and 27 meV per formula unit at most."], "energy_over_the_wurtzite_phase_meV_per_formula_unit": {"layered hexagonal (held flat)": {"r²SCAN+rVV10": 219.5, "r²SCAN": 229.5, "PBEsol": 187.4, "LDA": 184.3, "HSE06": 217.9, "methods_agree_on_the_sign": "yes"}, "rock salt": {"r²SCAN+rVV10": 309.9, "r²SCAN": 351.5, "PBEsol": 219.9, "LDA": 205.6, "HSE06": 301.4, "methods_agree_on_the_sign": "yes"}, "zinc blende": {"r²SCAN+rVV10": 46.4, "r²SCAN": 46.8, "PBEsol": 42.9, "LDA": 43.3, "HSE06": 50.9, "methods_agree_on_the_sign": "yes"}}, "lowest_of_these": {"r²SCAN+rVV10": "wurtzite", "r²SCAN": "wurtzite", "PBEsol": "wurtzite", "LDA": "wurtzite", "HSE06": "wurtzite"}, "changes": {"from": "AlN, stress-free", "the layered hexagonal (held flat) phase's energy over the wurtzite phase's, in meV per formula unit": {"r²SCAN+rVV10": 2.1, "r²SCAN": 2.1, "PBEsol": 2.7, "LDA": 3.1, "HSE06": 2.0, "methods_agree_on_the_sign": "too close to tell"}, "the rock salt phase's energy over the wurtzite phase's, in meV per formula unit": {"r²SCAN+rVV10": 9.0, "r²SCAN": 9.3, "PBEsol": 11.2, "LDA": 11.6, "HSE06": 11.0, "methods_agree_on_the_sign": "yes"}, "the zinc blende phase's energy over the wurtzite phase's, in meV per formula unit": {"r²SCAN+rVV10": -1.5, "r²SCAN": -1.5, "PBEsol": -1.6, "LDA": -1.8, "HSE06": -1.4, "methods_agree_on_the_sign": "too close to tell"}, "the wurtzite phase's gap, in eV": {"r²SCAN+rVV10": -0.34, "r²SCAN": -0.34, "PBEsol": -0.28, "LDA": -0.31, "HSE06": -0.28, "methods_agree_on_the_sign": "yes"}, "the wurtzite phase's last filled and first empty levels, in eV": {"HSE06": [0.13, -0.15]}}, "phases": {"wurtzite": {"search": "PET-MAD relaxed 91 starts, of which 91 kept this phase, and r²SCAN+rVV10 refined 8.", "r²SCAN+rVV10": {"a_A": 3.106, "c_A": 4.978, "c_over_a": 1.603, "mean_u": 0.3813, "least_and_most_buckling_of_a_column_A": [0.54, 0.61], "volume_per_cation_site_A3": 20.79, "by_element": {"Al": {"coordination": 4.0, "bond_A": 1.888, "bader_charge_e": 2.5}, "Zn": {"coordination": 3.6, "bond_A": 1.994, "bader_charge_e": 1.1}, "N": {"coordination": 4.0, "bond_A": 1.889, "bader_charge_e": -2.49}, "O": {"coordination": 3.4, "bond_A": 1.895, "bader_charge_e": -1.73}}}, "r²SCAN": {"a_A": 3.11, "c_A": 4.984}, "PBEsol": {"a_A": 3.115, "c_A": 4.988}, "LDA": {"a_A": 3.09, "c_A": 4.949}, "gap_eV": {"r²SCAN+rVV10": 4.55, "r²SCAN": 4.56, "PBEsol": 3.83, "LDA": 4.11, "HSE06": 5.35}, "lowest_sites_found": [{"what": "O", "bonded_sites": ["Al", "Al", "Al", "Zn"], "nearest_dopant_A": 1.9}]}, "layered hexagonal (held flat)": {"r²SCAN+rVV10": {"a_A": 3.292, "c_A": 4.143, "c_over_a": 1.258, "mean_u": 0.5, "least_and_most_buckling_of_a_column_A": [0.0, 0.0], "volume_per_cation_site_A3": 19.44, "by_element": {"Al": {"coordination": 4.7, "bond_A": 1.944, "bader_charge_e": 2.53}, "Zn": {"coordination": 4.8, "bond_A": 2.057, "bader_charge_e": 1.19}, "N": {"coordination": 4.7, "bond_A": 1.945, "bader_charge_e": -2.52}, "O": {"coordination": 4.0, "bond_A": 1.96, "bader_charge_e": -1.74}}}, "r²SCAN": {"a_A": 3.295, "c_A": 4.149}, "PBEsol": {"a_A": 3.303, "c_A": 4.151}, "LDA": {"a_A": 3.278, "c_A": 4.111}, "gap_eV": {"r²SCAN+rVV10": 3.91, "r²SCAN": 3.93, "PBEsol": 3.23, "LDA": 3.5, "HSE06": 4.66}, "last_filled_and_first_empty_levels'_shifts_from_the_wurtzite_phase_eV": {"HSE06": [1.03, 0.35]}}, "rock salt": {"search": "PET-MAD relaxed 91 starts, of which 91 kept this phase, and r²SCAN+rVV10 refined 7.", "r²SCAN+rVV10": {"a_A": 4.04, "volume_per_cation_site_A3": 16.48, "by_element": {"Al": {"coordination": 6.0, "bond_A": 2.018, "bader_charge_e": 2.55}, "Zn": {"coordination": 5.9, "bond_A": 2.098, "bader_charge_e": 1.23}, "N": {"coordination": 6.0, "bond_A": 2.018, "bader_charge_e": -2.53}, "O": {"coordination": 5.7, "bond_A": 2.061, "bader_charge_e": -1.77}}}, "r²SCAN": {"a_A": 4.045}, "PBEsol": {"a_A": 4.051}, "LDA": {"a_A": 4.016}, "gap_eV": {"r²SCAN+rVV10": 5.37, "r²SCAN": 5.36, "PBEsol": 4.4, "LDA": 4.54, "HSE06": 5.97}, "last_filled_and_first_empty_levels'_shifts_from_the_wurtzite_phase_eV": {"HSE06": [0.75, 1.37]}, "lowest_sites_found": [{"what": "O", "bonded_sites": ["Al", "Al", "Al", "Al", "Al", "Zn"], "nearest_dopant_A": 2.0}]}, "zinc blende": {"search": "PET-MAD relaxed 91 starts, of which 91 kept this phase, and r²SCAN+rVV10 refined 4.", "r²SCAN+rVV10": {"a_A": 4.368, "volume_per_cation_site_A3": 20.84, "by_element": {"Al": {"coordination": 4.0, "bond_A": 1.889, "bader_charge_e": 2.49}, "Zn": {"coordination": 3.6, "bond_A": 1.992, "bader_charge_e": 1.08}, "N": {"coordination": 4.0, "bond_A": 1.89, "bader_charge_e": -2.48}, "O": {"coordination": 3.4, "bond_A": 1.897, "bader_charge_e": -1.73}}}, "r²SCAN": {"a_A": 4.374}, "PBEsol": {"a_A": 4.38}, "LDA": {"a_A": 4.345}, "gap_eV": {"r²SCAN+rVV10": 3.53, "r²SCAN": 3.57, "PBEsol": 2.87, "LDA": 2.92, "HSE06": 4.22}, "last_filled_and_first_empty_levels'_shifts_from_the_wurtzite_phase_eV": {"HSE06": [-0.01, -1.14]}, "lowest_sites_found": [{"what": "O", "bonded_sites": ["Al", "Al", "Al", "Zn"], "nearest_dopant_A": 1.9}]}}, "r²SCAN+rVV10_structure_of_the_wurtzite_phase": {"cell_A": [[9.318, 0.0, 0.0], [0.0, 10.759, 0.0], [0.0, 0.0, 9.955]], "fractional_positions": {"Al": "0.9991 0.0001 0.0007; 0.1663 0.2504 0.9999; 0.0001 0.1673 0.2496; 0.1662 0.4166 0.2500; 0.9969 0.0008 0.5003; 0.1674 0.2512 0.5001; 0.0006 0.1665 0.7496; 0.1665 0.4169 0.7497; 0.9997 0.4998 0.9996; 0.1662 0.7492 0.0008; 0.9988 0.6661 0.2499; 0.1660 0.9163 0.2448; 0.9990 0.4998 0.5000; 0.1652 0.7466 0.5001; 0.9994 0.6668 0.7499; 0.1670 0.9168 0.7534; 0.3336 0.0001 0.9993; 0.5002 0.2504 0.9999; 0.3331 0.1677 0.2498; 0.5000 0.4165 0.2498; 0.4994 0.2512 0.4993; 0.3330 0.1667 0.7516; 0.4997 0.4167 0.7495; 0.3331 0.4999 0.9997; 0.5001 0.7494 0.9999; 0.3339 0.6663 0.2497; 0.5007 0.9159 0.2498; 0.3330 0.5002 0.4995; 0.5011 0.7498 0.5001; 0.3333 0.6671 0.7495; 0.4998 0.9163 0.7517; 0.6668 0.0002 0.9998; 0.8331 0.2497 0.9996; 0.6663 0.1665 0.2499; 0.8330 0.4163 0.2496; 0.6666 0.9991 0.4995; 0.8333 0.2493 0.4997; 0.6661 0.1665 0.7493; 0.8332 0.4162 0.7498; 0.6666 0.4998 0.9996; 0.8329 0.7500 0.9997; 0.6662 0.6662 0.2500; 0.8322 0.9166 0.2501; 0.6672 0.4995 0.5000; 0.8321 0.7497 0.5000; 0.6664 0.6662 0.7499; 0.8331 0.9165 0.7496", "Zn": "0.3464 0.0067 0.5062", "N": "0.9997 0.0000 0.1920; 0.1655 0.2505 0.1898; 0.0013 0.1654 0.4406; 0.1653 0.4183 0.4407; 0.0014 0.9989 0.6892; 0.1665 0.2504 0.6911; 0.9998 0.1661 0.9404; 0.1663 0.4170 0.9404; 0.9995 0.5001 0.1904; 0.1663 0.7495 0.1921; 0.9989 0.6667 0.4407; 0.9996 0.5003 0.6907; 0.1660 0.7514 0.6891; 0.9998 0.6666 0.9406; 0.1652 0.9158 0.9440; 0.3324 0.9995 0.1921; 0.5007 0.2503 0.1899; 0.3324 0.1767 0.4365; 0.5004 0.4183 0.4405; 0.3323 0.9994 0.7040; 0.4996 0.2501 0.6906; 0.3332 0.1676 0.9427; 0.4998 0.4170 0.9403; 0.3330 0.4999 0.1907; 0.4997 0.7488 0.1898; 0.3323 0.6682 0.4406; 0.5093 0.9108 0.4365; 0.3329 0.5005 0.6903; 0.5001 0.7497 0.6911; 0.3325 0.6668 0.9404; 0.5009 0.9160 0.9427; 0.6671 0.0004 0.1898; 0.8333 0.2497 0.1905; 0.6666 0.1665 0.4408; 0.8335 0.4157 0.4405; 0.6667 0.9997 0.6907; 0.8337 0.2494 0.6904; 0.6665 0.1667 0.9401; 0.8333 0.4163 0.9405; 0.6667 0.4997 0.1903; 0.8329 0.7501 0.1906; 0.6673 0.6651 0.4407; 0.8347 0.9163 0.4407; 0.6668 0.4996 0.6907; 0.8330 0.7499 0.6906; 0.6668 0.6663 0.9404; 0.8335 0.9167 0.9404", "O": "0.1511 0.9085 0.4337"}}, "run_times": ["one phase's search with PET-MAD, and its r²SCAN+rVV10 relaxations in our DFT code, 6 runs (96 atoms): 153 to 836 s each on 8 vCPUs (AMD EPYC, Intel Xeon).", "one route's r²SCAN+rVV10 relaxations and elastic bands in our DFT code, with starts and steps from PET-MAD (96 atoms): 1,406 s on 8 vCPUs (Intel Xeon).", "r²SCAN+rVV10 single points in our DFT code, with a search for lower electronic states and Bader charges (96 atoms): 582 s on 8 vCPUs (Intel Xeon).", "the phases, bands and saddle relaxed again in r²SCAN, in our DFT code, with steps from PET-MAD (96 atoms): 1,653 s on 8 vCPUs (Intel Xeon).", "r²SCAN single points in our DFT code, with a search for lower electronic states (96 atoms): 95 s on 8 vCPUs (Intel Xeon).", "the phases, bands and saddle relaxed again in PBEsol, in our DFT code, with steps from PET-MAD (96 atoms): 1,103 s on 8 vCPUs (Intel Xeon).", "PBEsol single points in our DFT code, with a search for lower electronic states (96 atoms): 159 s on 8 vCPUs (Intel Xeon).", "the phases, bands and saddle relaxed again in LDA, in our DFT code, with steps from PET-MAD (96 atoms): 939 s on 8 vCPUs (Intel Xeon).", "LDA single points in our DFT code, with a search for lower electronic states (96 atoms): 54 s on 8 vCPUs (Intel Xeon).", "HSE06 single points in our DFT code, with a search for lower electronic states (96 atoms): 30 s on one H100."]}